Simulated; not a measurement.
{"formula": "Li7O2Br3", "space_group": "I4/mmm", "property": "lattice thermal conductivity", "of": {"temperature_K": 300}, "method": {"name": "the phonons' Boltzmann equation with three-phonon, four-phonon and isotope scattering, and wave-like tunnelling between branches, on forces from r²SCAN", "program": "The DFT code, phono3py 4.13 and FourPhonon 1.3, with our own scripts for the force constants", "known_error": "In our test of r²SCAN near 300 K on 7 crystals with such strongly damped phonons, it was typically a factor of 1.4 from the measured value, and mostly too low."}, "notes": ["The crystal is taken as perfectly ordered, and any mixing of its elements on one kind of site, as in a solid solution, would usually lower the conductivity, and greatly if their masses differ widely.", "The conductivity is a mean over directions, for the perfect lattice as it is at 0 K, whether or not that survives to this temperature.", "The force constants were fitted to the forces in 76 randomly displaced supercells, with Born charges found by perturbation theory with r²SCAN.", "The strongest bonds set the cubic forces' share, which says little of a loosely held atom.", "The carriers' medians are weighted by the heat that each mode carries, and that of the free path needn't be the product of the other two. These medians follow whichever modes still carry the heat, so more scattering can raise them.", "Branches are counted from the lowest at each wavevector.", "The phonons' mesh has 726 wavevectors, and a listed mode's share of the heat is that of all its equivalent wavevectors together. The modes nearest Γ also stand for the longer waves that the mesh misses, so their shares, and those of the lowest frequencies, depend on the mesh. The four-phonon rates are sampled at random, so the lifetime and share of a mode that is scattered mostly that way can be far off.", "Tunnelling between branches is in the conductivity, and is left out of the shares of the heat and of the medians.", "An element's sites are numbered in the order in which the structure lists them.", "Wavevectors q are in the reciprocal axes of the conventional cell.", "The remaining notes are on the crystal's structure and ground state.", "The gap in r²SCAN is typically 20 to 30% too narrow, by our tests."], "caution": "Some of these results are doubtful; see the notes after them.", "values": {"conductivity_W_per_m_K": 2.3, "conductivity_by_axis_W_per_m_K": {"a": 2.8, "b": 2.8, "c": 1.4}, "isotopically_pure_conductivity_W_per_m_K": 2.3, "conductivity_in_100_nm_grains_W_per_m_K": 2.0, "conductivity_by_axis_within_one_100_nm_grain_W_per_m_K": {"a": 2.4, "b": 2.4, "c": 1.1}, "frequency_below_which_heat_is_carried_in_100_nm_grains_cm-1": {"50%": 78, "90%": 366}, "percent_of_heat_by_the_lowest_three_branches_in_100_nm_grains": 46, "lattice_thermal_diffusivity_mm2_per_s": 0.92, "isochoric_heat_capacity_MJ_per_m3_K": 2.51, "heat_carriers": {"median_free_path_nm": 8.4, "median_speed_km_per_s": 2.7, "median_lifetime_ps": 3.3, "percent_of_heat_capacity_that_carries_half_the_heat": 1.4}, "frequency_below_which_heat_is_carried_cm-1": {"50%": 63, "90%": 353}, "percent_of_heat_by_frequency_cm-1": {"0 to 50": 40, "50 to 100": 24, "100 to 150": 4, "150 to 200": 4, "200 to 250": 5, "250 to 300": 5, "300 to 350": 8, "350 to 400": 3, "400 to 450": 4, "over 450": 3}, "percent_of_heat_by_branch": {"1": 16, "2": 20, "3": 18, "4": 4, "5": 4, "6": 2, "7 to 36": 36}, "modes_that_carry_the_most_heat": [{"branch": 3, "at": "q = (1/11, 0, 1/3)", "equivalent_wavevectors": 8, "frequency_cm-1": 45, "speed_km_per_s": 4.5, "lifetime_ps": 12, "percent_of_heat": 5.8}, {"branch": 3, "at": "q = (1/11, 0, 0)", "equivalent_wavevectors": 4, "frequency_cm-1": 38, "speed_km_per_s": 4.7, "lifetime_ps": 14, "percent_of_heat": 4.5}, {"branch": 1, "at": "q = (1/11, 0, 0)", "equivalent_wavevectors": 4, "frequency_cm-1": 24, "speed_km_per_s": 3.1, "lifetime_ps": 16, "percent_of_heat": 2.4}, {"branch": 2, "at": "q = (1/11, 0, 0)", "equivalent_wavevectors": 4, "frequency_cm-1": 26, "speed_km_per_s": 3.2, "lifetime_ps": 15, "percent_of_heat": 2.4}, {"branch": 2, "at": "q = (1/11, 0, 1/3)", "equivalent_wavevectors": 8, "frequency_cm-1": 30, "speed_km_per_s": 3.1, "lifetime_ps": 10, "percent_of_heat": 2.4}, {"branch": 3, "at": "q = (1/11, 1/11, 1/3)", "equivalent_wavevectors": 8, "frequency_cm-1": 59, "speed_km_per_s": 4.2, "lifetime_ps": 4.9, "percent_of_heat": 1.9}, {"branch": 2, "at": "q = (1/11, 1/11, 1/3)", "equivalent_wavevectors": 8, "frequency_cm-1": 35, "speed_km_per_s": 2.7, "lifetime_ps": 11, "percent_of_heat": 1.8}, {"branch": 1, "at": "q = (1/11, 0, 1/3)", "equivalent_wavevectors": 8, "frequency_cm-1": 24, "speed_km_per_s": 2.6, "lifetime_ps": 11, "percent_of_heat": 1.7}], "heat_capacity_weighted_anharmonic_linewidth_percent_of_frequency": 6.7, "cubic_forces_at_classical_thermal_displacements_percent_of_harmonic": 18, "four_phonon_percent_of_heat_carrying_phonons_scattering": 17, "tunnelling_percent_of_conductivity": 19}, "structure": {"cell": {"a": 3.931, "c": 21.619}, "sites": [["Li", "2a", 0, 0, 0], ["Li", "4e", 0, 0, 0.1785], ["Li", "8g", 0, 0.5, 0.0923], ["O", "4e", 0, 0, 0.0912], ["Br", "2b", 0, 0, 0.5], ["Br", "4e", 0, 0, 0.3119]], "relaxed_in": "r²SCAN", "starting_structure": "a calculated one from the Materials Project"}, "ground_state": {"method": "r²SCAN", "program": "dft", "energy_above_hull_meV_per_atom": 23, "magnetic_order": "none"}, "notes_on_the_results": {"notes": ["The conductivity would be 19% higher without four-phonon scattering, and 1% lower in the relaxation-time approximation.", "Our own correction for the longest sound waves, which phono3py's mesh samples poorly, gives 10% of the conductivity.", "The grains' walls are taken to scatter every phonon. The conductivity in grains includes 0.45 W/(m K) of tunnelling, which was calculated again with the walls' scattering added to the modes' widths. The values by axis within one grain include tunnelling.", "Tunnelling isn't calculated again for the mean values without four-phonon scattering and with one isotope of each element, but is held at 0.45 W/(m K).", "By the fitted force constants, the lowest optical mode at Γ is 76 cm⁻¹, moving the atoms mostly perpendicular to c, with 91% of its kinetic energy on Br (91% on Br2); and the lowest mode of the waves that double the cell, at the zone-boundary point q = (0, 0, 1), is 39 cm⁻¹, moving the atoms mostly perpendicular to c, with 71% of its kinetic energy on Br (40% on Br1 and 31% on Br2), 18% on Li (11% on Li3) and 11% on O. Under 40 cm⁻¹ the fit can be off by tens of cm⁻¹, and can hide a weak instability. A mode can be low because its atoms are heavy, so these shares needn't show which atom is held most loosely.", "At 300 K its phonons are strongly damped. Heat then also shifts their frequencies, which is left out, and can change the value by a third or more.", "A separate calculation of its harmonic spectrum, by frozen waves, found no imaginary mode at its own wavevectors."]}, "run_times": {"this_property": ["Drawing of randomly displaced supercells: 1 s on 4 vCPUs (Intel Xeon).", "r²SCAN single point, 42 runs: from 10 s (48 atoms, 6 k-points) to 23 s (48 atoms, 2×2×2 k-mesh) on 4 vCPUs, summing to 10 min.", "r²SCAN single point, 38 runs: from 5 s to 11 s (both of those: 60 atoms, 8 k-points) on 16 vCPUs, summing to 4.8 min.", "r²SCAN DFPT permittivity and Born charges with their ground state (12 atoms, 64 k-points, further k-points of its own for the field's response): 16 s on 4 vCPUs (AMD EPYC).", "phono3py and FourPhonon, phonon Boltzmann transport with three-phonon scattering and randomly sampled four-phonon processes, after a fit of force constants to given forces (12 atoms, 726 three-phonon q-points): 4.5 min on 16 vCPUs (AMD EPYC).", "Together these used 3.1 vCPU-hours."]}}